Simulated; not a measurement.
{"title": "HF turning NH₂ into NH₃, on bare tetragonal W₂N(001), of the β-Mo₂N type (after 2 HF)", "sort": "an anion's removal by an acid", "process": "chemical etching, by neutral molecules or atoms in a vacuum, with no ions, light or solvent", "equation": "*W + *NH₂ + HF(g) → *W–F + NH₃(g)", "notation": "A star marks an atom that is bound to the rest of the solid, a dot a dangling bond, and (g) one molecule or atom in the gas. A cation is written with every halogen that touches it, shared ones included, and without its other anions, so that isn't its valence.", "surface": "bare tetragonal W₂N(001), of the β-Mo₂N type. The surface had already been through *W + *N + HF(g) → *W–F + *N–H. Then came *W + *NH + HF(g) → *W–F + *NH–H. Each earlier step gave the lowest such product that a search found, whatever its barrier.", "molecules": ["HF, hydrogen fluoride"], "series": [{"series": "A molecule parts over two of the surface's atoms (the etchant: HF; the proton's relay: none; the earlier steps: 2 × HF on one anion; the atoms to which its halves are drawn: a cation and NH₂)", "what_changes": "the surface and its site", "here": "bare tetragonal W₂N(001), of the β-Mo₂N type; W and NH₂"}, {"series": "A molecule parts over two of the surface's atoms (the etchant: HX; the proton's relay: none; the surface: bare tetragonal W₂N(001), of the β-Mo₂N type; the earlier steps: 2 × HX on one N; the atoms to which its halves are drawn: W and NH₂)", "what_changes": "the halogen X", "here": "F"}], "method": {"slab": "The slab was cut from the bulk crystal, with 4 atomic layers. The lowest 2 are held at the bulk's places. The best arrangements from annealing with the learned potential PET-MAD-S were at most 0.01 eV lower in DFT. For this record DFT relaxed all but the 48 held atoms of the slab's 100 (W₆₄N₃₂H₂F₂), in a periodic cell of 12.10 by 12.10 Å at 90° (1.46 nm²) that is 22.5 Å high.", "dft": "Plane-wave PAW DFT, with a cutoff of 570 eV (around which the plane waves fade out), a 3×3 mesh of k-points centred on Γ, Gaussian smearing of 0.2 eV and a dipole correction. Each gas is one molecule in a box, at the same cutoff. Structures were converged on r²SCAN+rVV10's own forces, to 0.03 eV/Å unless a doubt says otherwise, by our optimiser, in which a learned potential only chooses the next point. Each energy is then a single point with a search for lower electronic states, magnetic ones included. The values in rev-vdW-DF2 and RPBE are such single points on r²SCAN+rVV10's structures, and not those methods' own minima or saddles. RPBE has no dispersion term, so can put a state that dispersion binds, as it does a large adsorbed molecule, far too high. The values on a finer k-mesh are single points on the same structures.", "search": "Paths were searched with the potential PET-MAD (PET-MAD-S 1.6, learned from r²SCAN without spin), with D3(BJ) added. From 4 choices of reacting atoms it relaxed 108 poses with the bonds half made, tried to climb from 15 of them to saddles, and drove the bonds from 10 other starts, and found 6 paths, repeats included. The choices were of these sorts: over two bonded atoms; over two atoms that aren't bonded. 4 of the lowest paths were then tried in DFT. The record gives one that runs downhill from the gas if there is one, and otherwise the lowest, preferring those without side reactions. Each saddle has a negative curvature in DFT, and was followed down on both sides. A lower path, or another reaction altogether, may exist. Any barrier between the gas and the path's start wasn't searched for in DFT. Beside those counts, a second search from 32 new starts, with another learned potential, offered DFT two further paths. The lowest product was also sought by a second search, from new starts.", "zero_point_terms": "They are harmonic, from the vibrations of 18 atoms at and around the reacting bonds, with all the others held."}, "known_errors": ["This sort of step hasn't been checked against measurements. Where 17 saddles from the same search were set against experiments, mostly for small molecules on silicon and metals, r²SCAN+rVV10's energy from the gas was off by 0.38 eV on average (70% of their mean size), and too low in 16. In a related check of 14 measured bonds of H, O, Cl and I atoms to metals, r²SCAN+rVV10 overbound by a mean 12% (28% in the four with a halogen), where RPBE erred by 5%.", "In a random 44 steps with a whole barrier, a harder search from another seed moved that by a mean 0.04 eV (3%), and lowered no highest saddle by over 0.05 eV, but in two it found only a barrier 0.3 or 0.5 eV (5 or 48%) higher. Of eight with a partial or stray path, it lowered one by 1.05 eV (75% of those barriers' mean). Of 11 with no barrier, it gave a saddle in one. ", "Energies are electronic ones, extrapolated to no smearing, with no zero-point, thermal or entropy terms and no spin–orbit coupling. They hold for this slab and coverage, and the slab's size wasn't varied for this case.", "A surface that earlier steps prepared may not be in its lowest form. "], "doubts": ["This ordered crystal is a model of the cubic phase, whose N atoms are disordered."], "reacting_bonds": {"mechanism_searched": "The molecule's F goes to W. Its H goes to NH₂, which leaves as NH₃.", "site_and_mechanism": "over two atoms that aren't bonded", "bonds_to_form": ["W73–F101", "N81–H102"], "bonds_to_break": ["F101–H102"], "bonds_free_to_break_or_stay": ["N81–W80", "N81–W94"]}, "outcome": "One saddle was found on the path. The step's largest rise is from the path's end to the products apart. Once what leaves is taken away, F99 moves by 1.3 Å and bonds to W94. No path with both motions was calculated, and one may rise higher.", "values": [{"quantity": "barrier", "definition": "The energy of the saddle less that of the adsorbed complex. The path itself starts 0.38 eV above the latter, and no barrier between those two was calculated.", "eV": {"r²SCAN+rVV10": 0.74, "rev-vdW-DF2": 0.7, "RPBE": 0.59, "r²SCAN+rVV10 on a finer k-mesh": 0.74}, "agreement": "The slab's 2 methods with dispersion span 0.04 eV, or 5% of r²SCAN+rVV10's value.", "zero_point_term_to_add_eV": {"r²SCAN+rVV10": -0.07}}, {"quantity": "saddle's energy from the gas", "definition": "The energy of the saddle less that of the reactants apart. It's negative where the saddle lies below the gas's level.", "eV": {"r²SCAN+rVV10": -0.19, "rev-vdW-DF2": -0.02, "RPBE": 0.34, "r²SCAN+rVV10 on a finer k-mesh": -0.19}, "agreement": "The slab's 2 methods with dispersion agree on the sign, and span 0.17 eV, or 89% of r²SCAN+rVV10's value. RPBE, without dispersion, has the opposite sign to r²SCAN+rVV10.", "zero_point_term_to_add_eV": {"r²SCAN+rVV10": -0.01}}, {"quantity": "reverse barrier", "definition": "The energy of the saddle less that of the path's end.", "eV": {"r²SCAN+rVV10": 1.34, "rev-vdW-DF2": 1.26, "RPBE": 1.39, "r²SCAN+rVV10 on a finer k-mesh": 1.34}, "agreement": "The slab's 2 methods with dispersion span 0.08 eV, or 6% of r²SCAN+rVV10's value.", "zero_point_term_to_add_eV": {"r²SCAN+rVV10": -0.16}}, {"quantity": "largest rise", "definition": "Each method's own largest rise from one state to a later one, between the reactants and the products, among the states that it calculated. In r²SCAN+rVV10 it's from the path's end to the products apart. In r²SCAN+rVV10 its surface after the step lies 0.31 eV above the lowest product found, so a better way to the gas may need up to that much less.", "eV": {"r²SCAN+rVV10": 1.96, "rev-vdW-DF2": 1.81, "RPBE": 1.3, "r²SCAN+rVV10 on a finer k-mesh": 1.97}, "agreement": "The slab's 2 methods with dispersion span 0.15 eV, or 8% of r²SCAN+rVV10's value.", "zero_point_term_to_add_eV": {"r²SCAN+rVV10": -0.14}}, {"quantity": "adsorption energy", "definition": "The energy of the adsorbed complex less that of the reactants apart. It's negative where the gas binds, before it reacts. Only places near the reacting sites were searched.", "eV": {"rev-vdW-DF2": -0.72, "RPBE": -0.25}, "zero_point_term_to_add_eV": {"r²SCAN+rVV10": 0.06}}, {"quantity": "reaction energy", "definition": "The energy of the products apart less that of the reactants apart. It's negative where the step releases energy. The surface after was relaxed from this path's end, and may not be in its lowest form.", "eV": {"r²SCAN+rVV10": 0.44, "rev-vdW-DF2": 0.53, "RPBE": 0.25, "r²SCAN+rVV10 on a finer k-mesh": 0.44}, "agreement": "The slab's 2 methods with dispersion agree on the sign, and span 0.09 eV, or 20% of r²SCAN+rVV10's value. RPBE, without dispersion, has the same sign as r²SCAN+rVV10.", "zero_point_term_to_add_eV": {"r²SCAN+rVV10": 0.0}}, {"quantity": "reaction energy to the lowest product found", "definition": "The same equation's energy, to the lowest product of a separate search over sites and conformers, which a learned potential proposed and DFT relaxed. No path to that product was calculated. This case's series take this value. Its route or site: over two atoms that aren't bonded. In it W77 is bonded to F101, N86, W56, W70, W69 and W93; W94 is bonded to N57, N82, F101 and W80; F101 is bonded to W77 and W94. The lowest product also has W90–F99 formed, and W77–F99 parted, which its energy includes.", "eV": {"r²SCAN+rVV10": 0.13, "rev-vdW-DF2": 0.23, "RPBE": -0.02, "r²SCAN+rVV10 on a finer k-mesh": 0.13}, "agreement": "The slab's 2 methods with dispersion agree on the sign, and span 0.10 eV, or 77% of r²SCAN+rVV10's value."}, {"quantity": "reaction energy before anything leaves", "definition": "The energy of the path's end less that of the reactants apart.", "eV": {"r²SCAN+rVV10": -1.53, "rev-vdW-DF2": -1.28, "RPBE": -1.05, "r²SCAN+rVV10 on a finer k-mesh": -1.53}, "agreement": "The slab's 2 methods with dispersion agree on the sign, and span 0.25 eV, or 16% of r²SCAN+rVV10's value. RPBE, without dispersion, has the same sign as r²SCAN+rVV10.", "zero_point_term_to_add_eV": {"r²SCAN+rVV10": 0.14}}, {"quantity": "desorption energy of what leaves", "definition": "The energy of the products apart less that of the path's end. It includes the surface's relaxation afterwards, and no barrier to it was searched for. In r²SCAN+rVV10 its surface after the step lies 0.31 eV above the lowest product found, so a better way to the gas may need up to that much less.", "eV": {"r²SCAN+rVV10": 1.96, "rev-vdW-DF2": 1.81, "RPBE": 1.3, "r²SCAN+rVV10 on a finer k-mesh": 1.97}, "agreement": "The slab's 2 methods with dispersion agree on the sign, and span 0.15 eV, or 8% of r²SCAN+rVV10's value. RPBE, without dispersion, has the same sign as r²SCAN+rVV10.", "zero_point_term_to_add_eV": {"r²SCAN+rVV10": -0.14}}], "rate_constants": {"about": "log₁₀ of rates in s⁻¹ over one saddle at one site, by harmonic transition-state theory. Each takes its method's energies, and r²SCAN+rVV10's quantum vibrations of the atoms that the zero-point terms cover, with those under 50 cm⁻¹ raised to that. The spread is that of the methods with dispersion. It isn't the whole error, since tunnelling, other paths, anharmonic motion and the other atoms' entropy are left out. None is given where a barrier is too low for the theory, or from a molecule that the method binds by under 3kT. They haven't been checked against measurements, and aren't rates of growth or etching.", "tables": [{"of": "From the gas over the saddle. It's for a free site and an ideal gas at 1 Torr, and holds while adsorbed molecules mostly desorb again. None is given where they would mostly fill the site. The products lie above this saddle, so the whole step can be far slower.", "rates": [{"celsius": 250, "log10_per_second": {"r²SCAN+rVV10": 4.7, "rev-vdW-DF2": 3.2, "RPBE": -0.3}, "spread_in_decades": 1.5}, {"celsius": 600, "log10_per_second": {"r²SCAN+rVV10": 4.0, "rev-vdW-DF2": 3.0, "RPBE": 1.0}, "spread_in_decades": 1.0}]}, {"of": "From the adsorbed complex over the saddle. The molecule can desorb instead, so this doesn't rank gases by how readily they react. The products lie above this saddle, so the whole step can be far slower.", "rates": [{"celsius": 25, "log10_per_second": {"r²SCAN+rVV10": 1.6, "rev-vdW-DF2": 2.3, "RPBE": 4.1}, "spread_in_decades": 0.7}, {"celsius": 250, "log10_per_second": {"r²SCAN+rVV10": 6.7, "rev-vdW-DF2": 7.1, "RPBE": 8.1}, "spread_in_decades": 0.4}, {"celsius": 600, "log10_per_second": {"r²SCAN+rVV10": 9.4, "rev-vdW-DF2": 9.7, "RPBE": null}, "spread_in_decades": 0.3}]}, {"of": "Backwards from the path's end over the saddle. The molecule can desorb instead, so this doesn't rank gases by how readily they react.", "rates": [{"celsius": 25, "log10_per_second": {"r²SCAN+rVV10": -7.8, "rev-vdW-DF2": -6.4, "RPBE": -8.6}, "spread_in_decades": 1.4}, {"celsius": 250, "log10_per_second": {"r²SCAN+rVV10": 0.8, "rev-vdW-DF2": 1.6, "RPBE": 0.4}, "spread_in_decades": 0.8}, {"celsius": 600, "log10_per_second": {"r²SCAN+rVV10": 5.4, "rev-vdW-DF2": 5.9, "RPBE": 5.2}, "spread_in_decades": 0.5}]}]}, "notes": ["In rev-vdW-DF2 the atoms' moments differ much from r²SCAN+rVV10's in the surface before the step, the saddle, the path's end, the adsorbed complex and the surface after the step.", "In RPBE the atoms' moments differ much from r²SCAN+rVV10's in the surface before the step, the saddle, the path's end, the adsorbed complex and the surface after the step."], "states": {"about": "All of these are r²SCAN+rVV10's, unless a key names another method. An atom's number is its place in the cell, and a bonded neighbour is any atom within about 1.3 times the sum of the covalent radii, which at a saddle can be a mere contact. Energies count from the surface before the step, with any arriving gas far away. An imaginary wavenumber is from DFT's curvature along a direction that the optimiser's model gave, so its size is a lower limit. Stiff vibrations are the harmonic ones above 1300 cm⁻¹, of the atoms around the reacting bonds alone. Atoms' moments are Hirshfeld's. Where a molecule has no bound empty level, its LUMO is a state of its box. A d band's centre is taken from 10 eV below the Fermi level to 5 eV above. The dipole is the whole cell's, and is positive where its positive end is on top.", "in_order": [{"state": "the surface before the step", "is": "a minimum", "lengths_Å": {"N81–W80": 2.16, "N81–W94": 2.17}, "stiff_vibrations_per_cm": [1543, 3411, 3516], "bonded_neighbours_Å": {"W73": "N85 2.14, N82 2.22, W66 2.67, W65 2.68", "W80": "N81 2.16, N84 2.31, W65 2.60, W56 2.61, W72 2.75, W93 3.23", "N81": "H98 1.02, H100 1.02, W80 2.16, W94 2.17", "W94": "N57 2.02, N82 2.09, N81 2.17, W77 3.17"}, "bader_charges_e": {"W73": 0.64, "W80": 0.67, "N81": -1.32, "W94": 1.1}, "moments_muB": {"cell": -0.04, "W73": 0.0, "W80": 0.0, "N81": 0.0, "W94": 0.0}, "work_function_eV": 4.02, "d_band_centres_from_the_fermi_level_eV": {"W73": -0.56, "W80": -0.4, "W94": -0.51}, "cell's_moment_by_method_muB": {"r²SCAN+rVV10": 0.0, "rev-vdW-DF2": 0.0, "RPBE": 0.0}, "dipole_e_Å": 0.32}, {"state": "the arriving gas", "is": "a molecule of HF", "stiff_vibrations_per_cm": [4095], "bonded_neighbours_Å": {"F101": "H102 0.92", "H102": "F101 0.92"}, "bader_charges_e": {"F101": -0.72, "H102": 0.72}, "homo_lumo_gap_eV": {"r²SCAN+rVV10": 9.73}}, {"state": "the adsorbed complex", "is": "a minimum off the path, the lowest that was found with the gas whole, which may lie at another site", "lengths_Å": {"F101–H102": 1.04, "F101–W96": 2.23, "H102–F97": 1.32}, "stiff_vibrations_per_cm": [1536, 1978, 3416, 3516], "bonded_neighbours_Å": {"W96": "N59 2.05, N84 2.08, N83 2.31, F101 2.23", "F97": "W93 2.07", "F101": "H102 1.04, W96 2.23", "H102": "F101 1.04"}, "bader_charges_e": {"W96": 1.19, "F97": -0.76, "F101": -0.78, "H102": 0.74, "sum over the atoms from the gas": -0.03}, "moments_muB": {"cell": 0.37, "W96": 0.0, "F97": 0.0, "F101": 0.0, "H102": 0.0}, "work_function_eV": 3.97, "dipole_e_Å": 0.36, "other_bonds_since_the_reactants": "W96–F101 formed"}, {"state": "the path's start", "is": "a minimum", "energy_eV": -0.54, "lengths_Å": {"W73–F101": 2.36, "N81–H102": 3.45, "F101–H102": 0.95, "N81–W80": 2.17, "N81–W94": 2.17}}, {"state": "the saddle", "is": "a saddle", "energy_eV": -0.19, "lengths_Å": {"W73–F101": 2.25, "N81–H102": 1.51, "F101–H102": 1.05, "N81–W80": 2.51, "N81–W94": 2.17}, "angles_deg": {"H102–F101–W73": 102, "F101–H102–N81": 162, "W80–N81–H102": 123, "W94–N81–H102": 86}, "imaginary_wavenumber_per_cm": 373, "stiff_vibrations_per_cm": [1523, 1717, 3326, 3460], "bonded_neighbours_Å": {"W73": "N85 2.14, N82 2.24, F101 2.25, W65 2.66, W66 2.72", "W80": "N84 2.33, N81 2.51, W65 2.60, W56 2.60, W72 2.73, W93 3.23", "N81": "H100 1.02, H98 1.03, W94 2.17, W80 2.51", "W94": "N57 2.01, N82 2.10, N81 2.17, W77 3.17", "F101": "H102 1.05, W73 2.25", "H102": "F101 1.05"}, "bader_charges_e": {"W73": 0.88, "W80": 0.46, "N81": -1.34, "W94": 1.07, "F101": -0.76, "H102": 0.66}, "moments_muB": {"cell": -0.05, "W73": 0.0, "W80": -0.01, "N81": 0.0, "W94": -0.03, "F101": 0.0, "H102": 0.0}, "work_function_eV": 4.06, "dipole_e_Å": 0.3}, {"state": "the path's end", "is": "a minimum", "energy_eV": -1.53, "lengths_Å": {"W73–F101": 1.96, "N81–H102": 1.02, "F101–H102": 2.06, "N81–W80": 3.86, "N81–W94": 2.21}, "stiff_vibrations_per_cm": [1610, 1649, 3379, 3507, 3537], "bonded_neighbours_Å": {"W73": "F101 1.96, N85 2.14, N82 2.26, W65 2.69, W66 2.73", "W80": "N84 2.20, 8 W at 2.64 to 3.23", "N81": "H100 1.02, H98 1.02, H102 1.02, W94 2.21", "W94": "N57 2.05, N82 2.09, N81 2.21, W77 3.16, W80 3.23", "F101": "W73 1.96", "H102": "N81 1.02"}, "bader_charges_e": {"W73": 1.13, "W80": 0.29, "N81": -1.17, "W94": 0.99, "F101": -0.73, "H102": 0.45}, "moments_muB": {"cell": -0.17, "W73": 0.0, "W80": -0.01, "N81": 0.0, "W94": -0.02, "F101": 0.0, "H102": 0.0}, "work_function_eV": 3.92, "dipole_e_Å": 0.4}, {"state": "the surface after the step", "is": "a minimum", "lengths_Å": {"W73–F101": 1.92}, "bonded_neighbours_Å": {"W73": "F101 1.92, N85 2.15, N82 2.24, W65 2.71, W66 2.72", "W80": "N84 2.22, 8 W at 2.60 to 3.29", "W94": "N57 2.00, N82 2.12, F99 2.11, W80 3.07", "F101": "W73 1.92"}, "bader_charges_e": {"W73": 1.18, "W80": 0.33, "W94": 1.11, "F101": -0.7}, "moments_muB": {"cell": 0.01, "W73": 0.0, "W80": -0.01, "W94": -0.01, "F101": 0.0}, "work_function_eV": 4.34, "cell's_moment_by_method_muB": {"r²SCAN+rVV10": 0.0, "rev-vdW-DF2": 0.0, "RPBE": 0.0}, "dipole_e_Å": 0.06, "other_bonds_since_the_reactants": "W94–F99 formed"}, {"state": "the leaving gas", "is": "a molecule of NH₃", "lengths_Å": {"N81–H102": 1.01}, "stiff_vibrations_per_cm": [1669, 1669, 3475, 3591, 3592], "bonded_neighbours_Å": {"N81": "H98 1.01, H100 1.01, H102 1.01", "H102": "N81 1.01"}, "bader_charges_e": {"N81": -1.05, "H102": 0.35}, "homo_lumo_gap_eV": {"r²SCAN+rVV10": 6.23}}]}, "structures": {"about": "Positions in Å of the reacting groups and the atoms that hold them, with the vacuum along +z. The minima and saddles are r²SCAN+rVV10's. The slab is periodic in its plane, so two bonded atoms may be printed a cell apart.", "the path's start": "W51 3.03 -3.06 10.14; W56 -0.01 0.00 10.27; N57 1.50 1.52 10.08; W65 3.06 0.03 10.32; W66 6.06 3.03 10.34; W72 -0.04 -3.03 10.35; W73 4.59 1.48 11.97; W77 -1.49 1.54 11.89; W80 1.53 -1.35 11.88; N81 1.44 0.03 13.55; N82 3.09 3.11 12.45; N84 3.05 -3.03 12.38; N85 6.07 -0.02 12.34; W89 4.56 -1.59 12.07; W93 -1.67 -1.75 12.14; W94 1.64 1.62 12.08; W96 1.56 -4.47 12.08; H98 2.18 -0.06 14.24; H100 0.54 0.04 14.03; F101 4.38 1.64 14.31; H102 3.84 2.41 14.18", "the saddle": "W51 3.02 -3.05 10.16; W56 -0.02 0.00 10.28; N57 1.48 1.51 10.06; W65 3.09 0.05 10.31; W66 6.05 3.02 10.34; W72 -0.04 -3.03 10.35; W73 4.56 1.48 12.01; W77 -1.48 1.54 11.90; W80 1.54 -1.37 11.83; N81 1.73 0.24 13.75; N82 3.09 3.12 12.38; N84 3.05 -3.05 12.39; N85 6.06 -0.02 12.34; W89 4.57 -1.61 12.06; W93 -1.65 -1.75 12.15; W94 1.68 1.60 12.05; W96 1.56 -4.50 12.09; H98 2.27 -0.58 14.05; H100 0.89 0.28 14.33; F101 4.03 1.20 14.18; H102 3.02 0.93 14.14", "the path's end": "W51 3.04 -3.03 10.15; W56 -0.02 0.00 10.30; N57 1.48 1.48 10.04; W65 3.06 0.08 10.35; W66 6.04 3.02 10.35; W72 -0.07 -3.06 10.34; W73 4.58 1.49 12.07; W77 -1.47 1.52 11.89; W80 1.57 -1.54 11.81; N81 1.57 1.44 14.27; N82 3.11 3.18 12.37; N84 3.05 -3.06 12.41; N85 6.08 -0.02 12.30; W89 4.55 -1.58 12.07; W93 -1.64 -1.73 12.15; W94 1.69 1.68 12.07; W96 1.54 -4.52 12.07; H98 0.89 0.74 14.53; H100 1.28 2.30 14.73; F101 4.47 1.43 14.02; H102 2.50 1.19 14.61"}, "run_times": ["search for the lowest product with the learned potential PET-MAD and D3(BJ), 3 runs (98 to 102 atoms): 242 to 387 s each on 16 vCPUs (AMD EPYC).", "r²SCAN+rVV10 relaxation, with the learned potential PET-MAD choosing the steps (96 atoms): 445 s on 16 vCPUs (Intel Xeon).", "r²SCAN+rVV10 single point, with a search for lower electronic states (96 atoms): 4,764 s on 16 vCPUs (Intel Xeon 6975P-C).", "r²SCAN+rVV10 relaxation of a molecule in the DFT code, with the learned potential PET-MAD choosing the steps, 3 runs (2 to 4 atoms): 11 to 28 s each on 8 vCPUs (AMD EPYC, AMD EPYC 9755).", "r²SCAN+rVV10 single point of a molecule in the DFT code, with a search for lower electronic states, 5 runs (2 to 4 atoms): 13 to 35 s each on 8 vCPUs (AMD EPYC, AMD EPYC 9755, Intel Xeon).", "r²SCAN+rVV10 relaxation, with the learned potential PET-MAD choosing the steps, 17 runs (98 to 102 atoms): 1,065 to 7,507 s each on 32 vCPUs (AMD EPYC, AMD EPYC 9755, Intel Xeon, Intel Xeon 6975P-C).", "r²SCAN+rVV10 single point, with a search for lower electronic states, 22 runs (98 to 102 atoms): 928 to 7,797 s each on 32 vCPUs (AMD EPYC, Intel Xeon, Intel Xeon 6975P-C).", "relaxations with the learned potential PET-MAD and D3(BJ), 2 runs (98 to 100 atoms): 96 to 214 s each on 8 vCPUs (AMD EPYC, Intel Xeon).", "search for the step's paths with the learned potential PET-MAD and D3(BJ) (102 atoms): 3,701 s on 16 vCPUs (AMD EPYC).", "starts for a second search with the learned potential PET-MAD and D3(BJ) (102 atoms): 397 s on 8 vCPUs (AMD EPYC).", "searches for saddles and their ends with a learned potential, and not DFT (102 atoms): 39 s on one shared H100.", "single points on a second search's paths with the learned potential PET-MAD and D3(BJ) (102 atoms): 159 s on 4 vCPUs (AMD EPYC).", "r²SCAN+rVV10 search for saddles and their ends in the DFT code, with the learned potential PET-MAD choosing the steps (102 atoms): 12,437 s on 32 vCPUs (AMD EPYC).", "first guesses at the step's saddles with the learned potential PET-MAD and D3(BJ) (102 atoms): 318 s on 16 vCPUs (AMD EPYC).", "relaxations with a learned potential, and not DFT (98 atoms): 9 s on one shared H100.", "checks of the proposed structures with the learned potential PET-MAD and D3(BJ) (102 atoms): 51 s on 8 vCPUs (Intel Xeon).", "rev-vdW-DF2 single point, with a search for lower electronic states, 2 runs (98 to 100 atoms): 256 to 356 s each on 32 vCPUs (AMD EPYC).", "RPBE single point, with a search for lower electronic states, 2 runs (98 to 100 atoms): 338 to 359 s each on 32 vCPUs (AMD EPYC).", "a run of the DFT code that needed more memory, 3 runs (98 to 100 atoms): 1,051 to 1,625 s each on 60 vCPUs (AMD EPYC).", "rev-vdW-DF2 single point of a molecule in the DFT code, with a search for lower electronic states, 2 runs (2 to 4 atoms): 9 to 10 s each on 8 vCPUs (AMD EPYC).", "RPBE single point of a molecule in the DFT code, with a search for lower electronic states, 2 runs (2 to 4 atoms): 6 to 7 s each on 8 vCPUs (AMD EPYC).", "rev-vdW-DF2 single points on 4 structures in the DFT code, with a search for lower electronic states (102 atoms): 798 s on 32 vCPUs (AMD EPYC).", "RPBE single points on 4 structures in the DFT code, with a search for lower electronic states (102 atoms): 2,160 s on 32 vCPUs (Intel Xeon).", "r²SCAN+rVV10 single points on 4 structures in the DFT code, with a search for lower electronic states (102 atoms): 16,561 s on 32 vCPUs (AMD EPYC).", "r²SCAN+rVV10 force constants by finite differences in the DFT code, 5 runs (98 to 102 atoms): 4,674 to 6,940 s each on 32 vCPUs (AMD EPYC).", "r²SCAN+rVV10 force constants by finite differences in the DFT code, 2 runs (2 to 4 atoms): 25 to 42 s each on 8 vCPUs (AMD EPYC)."]}